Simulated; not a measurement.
{"formula": "C6H8BKN4", "space_group": "Cmc2_1", "property": "electronic permittivity and Born charges", "method": {"name": "HSE06 perturbation theory, with the ions held, on the structure from r²SCAN+rVV10", "program": "dft", "known_error": "In our tests of HSE06 on 19 crystals without moments, the electronic permittivity was typically 2% from the measured one, and at worst 35% too low, but no tested crystal was molecular or hydrogen-bonded."}, "notes": ["The indices and the reflectance, at normal incidence, hold well below the gap and above the vibrations, and the polarisability is by Clausius and Mossotti's relation. A single permittivity is a mean over directions, and the single index and the reflectance follow from the mean electronic permittivity. The principal indices are listed lowest first, and the birefringence is their spread.", "Tensors have x along a and y in the plane of a and b, and a Born tensor is that of the atom at its site's listed position, with a row for each direction of the field. An element's sites are numbered in the structure's order.", "The structure's stability wasn't tested in HSE06.", "The remaining notes are on the crystal's structure and ground state.", "The gap in r²SCAN+rVV10 is typically 20 to 30% too narrow, by our tests."], "values": {"electronic_permittivity": 2.53, "refractive_index": 1.59, "principal_refractive_indices": [1.563, 1.59, 1.622], "birefringence": 0.059, "reflectance_below_the_gap": 0.052, "electronic_polarisability_Å3_per_formula_unit": 16.8, "electronic_permittivity_tensor": [[2.63, 0, 0], [0, 2.53, 0], [0, 0, 2.44]], "born_charges_e": [{"site": "K", "mean": 1.17, "tensor": [[1.08, 0, 0], [0, 1.21, -0.18], [0, -0.18, 1.23]]}, {"site": "B", "mean": 1.25, "tensor": [[1.76, 0, 0], [0, 1.06, 0.25], [0, 0.16, 0.93]]}, {"site": "C1", "mean": 0.13, "tensor": [[0.37, -0.2, 0.37], [-0.32, 0.06, -0.12], [0.16, 0, -0.03]]}, {"site": "C2", "mean": 0.06, "tensor": [[-0.1, 0.01, 0.1], [0.06, 0.1, 0.34], [0.22, 0.26, 0.17]]}, {"site": "C3", "mean": -0.33, "tensor": [[-0.32, 0.1, 0.14], [0.02, -0.4, 0.02], [0.09, 0, -0.28]]}, {"site": "N1", "mean": -0.63, "tensor": [[-1.08, 0.53, -0.26], [0.3, -0.51, 0.28], [-0.07, 0.29, -0.29]]}, {"site": "N2", "mean": -0.52, "tensor": [[-0.44, -0.38, -0.3], [-0.25, -0.34, -0.11], [-0.19, -0.2, -0.79]]}, {"site": "H1", "mean": -0.35, "tensor": [[-0.26, 0, 0], [0, -0.53, 0.18], [0, 0.09, -0.27]]}, {"site": "H2", "mean": -0.36, "tensor": [[-0.29, 0, 0], [0, -0.22, -0.21], [0, 0.02, -0.55]]}, {"site": "H3", "mean": 0.18, "tensor": [[0.16, -0.04, -0.04], [-0.05, 0.1, 0.03], [-0.07, 0.01, 0.27]]}, {"site": "H4", "mean": 0.13, "tensor": [[0.19, -0.06, 0.05], [-0.05, 0.05, 0.1], [0, 0.07, 0.14]]}, {"site": "H5", "mean": 0.14, "tensor": [[0.09, 0.04, -0.13], [0.04, 0.18, -0.04], [-0.12, -0.03, 0.14]]}]}, "structure": {"cell": {"a": 16.844, "b": 5.745, "c": 8.62}, "sites": [["K", "4a", 0, 0.0418, -0.0046], ["B", "4a", 0, 0.4872, 0.2285], ["C", "8b", 0.1271, 0.434, 0.8969], ["C", "8b", 0.161, 0.1023, 0.7881], ["C", "8b", 0.1828, 0.2571, 0.9065], ["N", "8b", 0.0759, 0.3821, 0.7812], ["N", "8b", 0.0966, 0.1778, 0.7126], ["H", "4a", 0, 0.2953, 0.2868], ["H", "4a", 0, 0.4811, 0.0885], ["H", "8b", 0.12, 0.4101, 0.4655], ["H", "8b", 0.189, 0.059, 0.2539], ["H", "8b", 0.2322, 0.2453, 0.9856]], "relaxed_in": "r²SCAN+rVV10", "starting_structure": "a measured one from the Crystallography Open Database"}, "ground_state": {"method": "r²SCAN+rVV10", "program": "dft", "energy_above_hull_meV_per_atom": 253, "magnetic_order": "none"}, "notes_on_the_results": {"notes": ["Light that passes straight through the layers has indices of 1.563 and 1.590, which differ by 0.028.", "The remaining notes are on the crystal's structure and ground state.", "Its volume ends 5% smaller than in the measured structure from which it began. The calculation leaves out thermal and zero-point expansion."]}, "run_times": {"this_property": ["HSE06 single point (40 atoms, 6 k-points): 16 s on 16 vCPUs (AMD EPYC).", "HSE06 DFPT permittivity and Born charges with their ground state (40 atoms, 6 k-points, further k-points of its own for the field's response): 42 s on 16 vCPUs (AMD EPYC).", "Together these used 15 vCPU-minutes."]}}